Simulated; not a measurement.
{"fragment": "I", "formula": "I", "covered_by": "CH3*, 6 in the cell, or 4.8 a nm²", "face": "tetragonal WSi₂(112)", "about": "Part of a network of reactions for the thermal atomic layer deposition of WSi2 on itself. The slab was cut from the crystal at rev-vdW-DF2's lattice (a = 3.226, c = 7.858 Å), and is 8.4 Å thick, with its lowest 57% of atoms held and Si outermost. In rev-vdW-DF2 it had the lowest surface energy of 19 endings of 9 low-index faces that aren't polar, each in its smallest cell, at chemical potentials midway between those of the film's equilibria with its two neighbouring solids. In rev-vdW-DF2's tests of this slab with Cl, CO and an adatom, a finer k-mesh than the energies' moved an energy of adsorption by up to 0.005 eV (0.3%), a wider cell (where the site was the same) by 0.04 eV (2.4%), and more held layers by 0.09 eV (5.5%), where the percentages are of those energies' mean size. Its outer atoms shift off their symmetric places, in patterns that lie within 0.02 eV a cell of one another. The film is taken to be this form of the crystal, though it may grow in another, or be amorphous.", "method": "Plane-wave PAW DFT in our DFT code. rev-vdW-DF2 made the structures and vibrations, from starts that learned potentials proposed, and r²SCAN+rVV10, optB88-vdW and RPBE are single points on those structures. optB88-vdW is close kin to rev-vdW-DF2, so their agreement shows little. RPBE has no dispersion, so it binds large fragments too weakly, to the slab and to each other. A star marks what is adsorbed. Energies are electronic, with no zero-point energy unless they say so. PET-MAD ran with D3 dispersion. The slab is W24Si60, with its lowest 48 atoms held, in a cell of 1.24 nm² by 25 Å, with a dipole correction. Its k-mesh is 2×2 shifted for structures and 3×3 for energies, which are extrapolated from a Gaussian smearing of 0.2 eV. Each energy had a search for lower electronic states. rev-vdW-DF2's also tested for a magnet, and the other methods have spin only where it found one. In a bond or a structure the slab's atoms are marked (s) and the layer's (l), and z is from the slab's highest atom under the layer alone. Atoms count as bonded within 1.22 times the sum of their covalent radii plus 0.1 Å, and hollows of different stacking aren't told apart. Wavenumbers are with the slab held still, so by the reduced mass the stretch of a bond to one of its atoms is too low, by up to about half where that atom is much the lighter. The layer is held still too, so the stretch of a heavy atom's bond to one of its light atoms can be several times too low. The layer's copies are spectators, and whatever the equation names is added to them. Every structure has that same count, which stay whole on the slab but are arranged anew, and its energy is taken against the layer alone, as its own search arranged it, which needn't be the lowest way. What is added can squeeze the spectators into the rest of a small cell, which can cost more than on a wide face at this coverage. Only a metal atom that is added, bare or in a complex, may bond to spectators, and not if one of its ligands is their like. Any other bond to one counts as another species, and so as another step. Whether such a layer would form, or last at a process's temperature, isn't tested here.", "the_layer_alone_in_rev-vdW-DF2": {"copies_by_their_bonds": {"C to 1 Si": 6}}, "known_errors": ["Against 9 binding energies of H, O and small molecules on Ru, Rh and Ir, derived from measurements, the mean absolute error was 0.33 eV (29% of the mean size) in rev-vdW-DF2, 0.49 (43%) in r²SCAN+rVV10, 0.33 (29%) in optB88-vdW and 0.29 (25%) in RPBE. In rev-vdW-DF2, all of them were too strong. RPBE's error is mostly that of NH₃ and two alkanes, which it binds too weakly or not at all. In rev-vdW-DF2, 7 differences between them of over 0.2 eV (0.61 on average) were 25% off, and 100% had the right sign. So rev-vdW-DF2 missed our pass mark (0.2 eV and 25%, with differences under 50% off and 85% right in sign). Trends between faces are barely tested. No measured case had a halogen, a precursor or a large ligand, or was on Mo or a compound.", "That check is of clean faces. Among spectators only two values were checked, water's binding among O on Ru and CO's barrier to burning among O on Rh (with 0.44 of a layer, against the measured 0.5), and the mean absolute error was 0.18 eV (20% of the mean size) in rev-vdW-DF2, 0.33 (37%) in r²SCAN+rVV10, 0.18 (21%) in optB88-vdW and 0.27 (30%) in RPBE. These are too few for a pass.", "A lower arrangement may exist. A fragment that is no step's reactant has seldom had such a start.", "Of 161 random states and tops on covered faces, a search twice as long from another seed found one lower by over 0.1 eV for 29 (18%), by 1.12 eV at most, and only a higher one for 25. It found one for 1 of the 2 that had none.", "In 14 random cases with no spin in the narrower cells, VASP's r²SCAN+rVV10 gave the saddles' heights over their two ends within 0.008 eV of this program's on average (1.0% of their mean size), and 0.04 eV at worst."], "search": "The learned potential PET-MAD relaxed 62 starts, and then 32 changes to the lowest. Another learned potential relaxed the lowest again. DFT relaxed 5 of the proposed structures.", "reaction": "I(g) → I*", "its_energy_eV": {"covered": {"rev-vdW-DF2": -1.73, "r²SCAN+rVV10": -1.77, "optB88-vdW": -1.75, "RPBE": -0.8, "range": "0.97 eV, 64% of their mean size (0.04 eV without RPBE)", "signs": "agree"}, "clean": {"rev-vdW-DF2": -2.75, "r²SCAN+rVV10": -2.84, "optB88-vdW": -2.76, "RPBE": -2.35}}, "rise_from_the_clean_face_eV": {"rev-vdW-DF2": 1.02, "r²SCAN+rVV10": 1.07, "optB88-vdW": 1.01, "RPBE": 1.55, "range": "0.54 eV, 46% of their mean size (0.06 eV without RPBE)", "signs": "agree"}, "in_rev-vdW-DF2": {"bonded": "I to 2 Si and 1 W", "bonded_on_the_clean_face": "I to 1 Si", "bonds_to_the_slab_Å": {"I1–Si(s)": [2.65, 3.12], "I1–W(s)": [2.99]}, "bader_charge_e": -0.35, "work_function_eV": {"the_layer_alone": 4.12, "with_it": 4.02}, "wavenumbers_cm-1": "64 74 100", "to_the_nearest_spectators_Å": ["I1–C(l) 3.53", "I1–C(l) 3.53", "I1–H(l) 3.80"], "structure_Å": "I1 0.00 0.00 1.38; W(s) 0.00 -1.31 -1.31; Si(s) -0.94 1.35 -0.70; Si(s) 2.91 0.15 0.27; C(l) 3.46 0.01 2.09; C(l) -1.62 -3.09 1.92; H(l) -3.70 0.14 2.24"}, "notes_on_the_results": {"doubts": ["I*, with the layer, moves an atom of the slab by about 1.22 Å, so it doesn't simply lie on the face as that was cut."]}, "run_times": ["a search for a fragment's layers with the learned potential PET-MAD (156 atoms): 7,983 s on 16 vCPUs (AMD EPYC).", "anneals by molecular dynamics, and relaxations with a learned potential, and not DFT (108 atoms): 103 s on one shared H100.", "relaxations with a learned potential, and not DFT, 2 runs (108 to 109 atoms): 1 to 2 s each on one shared H100.", "rev-vdW-DF2 relaxation of a slab in our DFT code, 7 runs (108 to 109 atoms): 82 to 475 s each on 16 vCPUs (AMD EPYC, Intel Xeon).", "rev-vdW-DF2 single point on a slab in our DFT code, with a search for lower electronic states, 4 runs (108 to 109 atoms): 27 to 521 s each on 16 vCPUs (AMD EPYC, Intel Xeon).", "a search for a fragment's poses with the learned potential PET-MAD (85 atoms): 53 s on 16 vCPUs (AMD EPYC).", "a search for a fragment's poses among spectators with the learned potential PET-MAD (109 atoms): 382 s on 16 vCPUs (AMD EPYC).", "r²SCAN+rVV10 single point on a slab in our DFT code, with a search for lower electronic states, 2 runs (108 to 109 atoms): 114 to 169 s each on 16 vCPUs (AMD EPYC).", "optB88-vdW single point on a slab in our DFT code, with a search for lower electronic states, 2 runs (108 to 109 atoms): 42 to 63 s each on 16 vCPUs (AMD EPYC).", "RPBE single point on a slab in our DFT code, with a search for lower electronic states, 2 runs (108 to 109 atoms): 40 to 45 s each on 16 vCPUs (AMD EPYC).", "rev-vdW-DF2 force constants of an adsorbate by finite differences in our DFT code (109 atoms): 85 s on 16 vCPUs (AMD EPYC)."]}